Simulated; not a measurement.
{"formula": "PbMnO(BO3)", "space_group": "Pnma", "property": "refractive index and optical absorption", "method": {"name": "r²SCAN+U by independent particles, moved to HSE06's gap, without excitons, local fields, phonons or spin–orbit coupling", "program": "dft", "known_error": "We have no test on magnets, and in our tests on 54 other crystals with direct gaps over 1.2 eV, it missed the refractive index measured below the gap by 3% on average."}, "notes": ["The onsets share the error of HSE06's gap. In our tests on 44 magnetic insulators of 3d metals, HSE06 missed the measured gap, mostly an edge of absorption, by 0.7 eV on average, and was usually too wide.", "The remaining notes are on the crystal's structure and ground state.", "In our tests on oxides, the gap in r²SCAN with a U missed measured ones by 0.5 eV on average, and was about as often too wide as too narrow.", "r²SCAN+U can choose the wrong magnetic order, or give one to a crystal that really has none."], "caution": "Some of these results are doubtful; see the notes after them.", "structure": {"cell": {"a": 6.81, "b": 5.972, "c": 8.599}, "sites": [["Pb", "4c", 0.0449, 0.25, 0.3523], ["Mn", "4a", 0, 0, 0], ["B", "4c", 0.2937, 0.25, 0.7628], ["O", "4c", 0.2136, 0.25, 0.9072], ["O", "4c", 0.3936, 0.25, 0.3957], ["O", "8d", 0.1631, 0.5484, 0.1889]], "relaxed_in": "r²SCAN+U (U = 1.7 eV on Mn)", "starting_structure": "a measured one from the Crystallography Open Database"}, "values": {"refractive_index_at_long_wavelengths": 2.08, "electronic_permittivity": 4.34, "refractive_index_at_589_nm": 2.17, "refractive_index_at_589_nm_by_polarisation": {"along a": 2.05, "along b": 2.22, "along c": 2.23}, "birefringence_at_long_wavelengths": 0.145, "birefringence_at_589_nm": 0.173, "abbe_number": null, "onset_of_direct_absorption_at_1_per_μm_eV": 2.78, "onset_above_band_gap_eV": 0.49, "onset_of_direct_absorption_at_10_per_μm_eV": 3.48, "direct_absorption_at_589_nm_per_μm": 0, "efficiency_of_an_ideal_solar_cell_0.5_μm_thick_by_direct_absorption_percent": 6.3}, "ground_state": {"method": "r²SCAN+U", "program": "dft", "energy_above_hull_meV_per_atom": 0, "magnetic_order": "ferromagnetic"}, "notes_on_the_results": {"notes": ["Every transition is moved up by 1.50 eV, which makes the least direct gap 2.53 eV, as in HSE06. The band gap in HSE06 is 2.29 eV, and without phonons nothing is absorbed between the two.", "The transition across r²SCAN+U's least direct gap, at Γ, is forbidden or nearly so: its Kane energy 2|p|²/m is under 0.01 eV. The first transition at that point whose mean Kane energy is 1 eV or more lies 2.86 eV higher.", "The polarisations' onsets lie close together: their spread, from where one reaches 1 per μm to where all do, is 0.04 eV.", "Up to 10 eV, the mean ε₂, smoothed, has peaks of 1.8 at 3.6 eV, 3.5 at 5.9 eV, 5.7 at 7.8 eV and 4.5 at 9.2 eV.", "The mean index rises by 0.0875 from 656 to 486 nm, for an Abbe number of 13.3, which doesn't count, since the crystal absorbs at or near those wavelengths.", "Sunlight (AM1.5G) offers 9.1 mA/cm² above the band gap of 2.29 eV, of which a film 500 nm thick on a mirror, with no reflection at its front, absorbs 3.5 by direct transitions. With only the radiative loss of a perfect absorber with that gap, a film's efficiency would be 6.3%. That is as uncertain as the absorption near the edge.", "The shift exceeds the gap that it corrects, so the strength of the absorption near the edge is uncertain. Where that absorption is strong, the index is uncertain too, even at long wavelengths. In a magnet one shift for all transitions is crude, and those within an ion's own shell, which colour many such crystals, are missing. If p, d or f levels of Pb form a band edge, spin–orbit coupling mixes them, which can brighten a weak or forbidden transition, though not one that parity forbids.", "The remaining notes are on the crystal's structure and ground state.", "The gap depends on the magnetic order: on the k-points of the final runs in r²SCAN+U, an order with opposed spins at +3.9 meV per Mn has a gap about 0.4 eV wider than the given order's."]}, "run_times": {"this_property": ["HSE06 single point with band energies (28 atoms, 24 k-points, bands at 4 k-points, spin-polarised): 58 s on 16 vCPUs (AMD EPYC).", "r²SCAN+U single point with independent-particle optics, 2 runs (28 atoms, 128 k-points, spin-polarised): 63 s (1 k-point for the optics, 56 empty bands) and 14 min (98 empty bands) on 16 vCPUs (AMD EPYC).", "Together these used 4.2 vCPU-hours."]}}